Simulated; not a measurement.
{"subject": "A step of wet etching: the Ge–O bond of Ge(OH)₃–OGe(OH)₃, attacked in water by HF₂⁻, with 1 further water molecule", "context": "The cluster is a free molecule that stands for one site of GeO₂, with no lattice to hold it. The etchant is met in buffered and dilute HF. Clusters and etchants are crossed systematically, so this needn't be a workable etch, and one step's rate isn't a film's etch rate.", "cluster_smiles": "[OH][Ge]([OH])([OH])[O:2][Ge:1]([OH])([OH])[OH]", "etchant_smiles": "[F-:3].F", "numbered_atoms": "1 is the centre, 2 leaves it, and 3 or an atom like it attacks. Protons on N, O, S and halogens are free to move, so the names are of the starting forms.", "total_charge": -1, "method": {"search": "A learned potential (OrbMol-v2), with a correction for the solvent that we fitted to DFT, searched at random for the complexes, intermediates and saddles, with protons passing directly or by way of the other molecules. It kept only paths on which the named etchant breaks the named bond, though a water may bind the centre too, and which leave the cluster's other bonds whole. So an attack by another of the molecules, on another bond or on a capping group may be faster. Most of that search ran on a quicker network that we taught to copy the potential, which then refined the lowest. All structures are closed shells, so no path by way of radicals, or of the solid's own electrons and holes, was searched.", "structures_and_vibrations": "B3LYP-D4 in PySCF, in a C-PCM continuum of water with SMD's radii (but at least 2 Å for metals), then converged the lowest candidates, followed each saddle downhill to both its ends by relaxations in short steps, and gave the vibrations, by differences of its forces. Its basis is def2-SVP on H to F, and def2-TZVP on heavier atoms without the main groups' f functions, with diffuse functions on N, chalcogens and halogens. Every structure, vibration and energy here is from DFT or beyond. ", "energies": "Final energies are single points by PySCF, in the def2-TZVPD basis with density fitting, in SMD's continuum of water at 25 °C, with SMD18's radii for Br and I and at least 2 Å for each metal. Elements past Kr have def2's scalar-relativistic core potentials, and there is no other relativity, no spin–orbit coupling and no counterpoise correction. The second continuum is C-PCM, with 1.2 times the van der Waals radii (1.32 Å for H, and at least 2.4 Å for metals) and no surface tensions. The values in a vacuum are on the same structures. There most ions with two or more negative charges don't bind their last electrons, which only the basis holds in. CCSD(T) is a composite estimate of its basis limit in a vacuum, with ωB97M-V's solvation energy added: Hartree–Fock in quadruple zeta, MP2's correlation extrapolated from triple and quadruple zeta (both by PySCF), and Psi4's DLPNO-CCSD(T) less its local MP2 in triple zeta, with its normal cut-offs, but for a tight one on pairs and looser ones on triples. The bases are jun-cc-pV(n+d)Z for H, B to F and Al to Cl, cc-pwCVnZ for the d block, and aug-cc-pwCVnZ less its highest diffuse shell for the heavier p block, with core potentials from Cu on. The d block's outer cores and the heavier p block's d shells are correlated, and other cores are frozen. On 14 small reactions of ours, the local approximation was 0.014 eV (0.6% of their mean size) from canonical CCSD(T) on average, and at most 0.04 eV (3%), and bound every complex a little too weakly.", "charges_and_bond_orders": "Charges, Wiberg's bond orders (both in intrinsic atomic orbitals) and frontier levels are ωB97M-V's in SMD. Atoms are numbered by their lines in that point's own structure, and angles are in degrees.", "free_energies": "A free energy adds to each method's energy the zero-point and thermal terms of a rigid rotor and harmonic oscillator, with Grimme's free-rotor entropy for soft modes, at 1 mol/L. Each state is the lowest arrangement that was found for it, with no symmetry number or entropy of conformers, so values are for one bond. Changes of conformer and of hydrogen bonds, the moves of protons away from an intermediate's centre or within the reactants' and products' complexes, and a metal's uptake of water are all taken to be fast.", "barriers_and_rates": "The barrier is the largest rise in free energy along the path, from the separate reactants, their complex, or any intermediate that is reached before that rise's top. B3LYP-D4, with estimated thermal terms, judges which minima off the path are so reached. But where such a minimum seemed deep enough to raise the barrier, and its way in lay within about 30 kJ/mol of that top, ωB97M-V at 25 °C settles it for all methods. Every method's barrier is along the path that is lowest by ωB97M-V, which needn't be its own lowest. Rates are Eyring's, with no tunnelling or recrossing. The continuum is that of pure water at 25 °C at every temperature, which is a rough stand-in for a hot or concentrated bath, and its own entropy is counted in the energy. Bringing molecules together costs a gas's entropy here, so a barrier from the separate reactants probably grows too fast with temperature, by roughly 15 kJ/mol in 100 K, and these rates give no reliable activation energy."}, "known_errors": "These calculations missed their check against measurements, in every method. On 31 measured rates of molecules in water, ωB97M-V's barriers are 13 kJ/mol (17%) off on average, which is over a hundredfold in rate. It orders 49 of 53 clearly different pairs of molecules' rates rightly, but its differences are about as far off as the measured ones are large. Against 19 etch rates of Si, Ge and their compounds, each taken as one site's barrier, it's 27 kJ/mol (30%) off, and orders only 16 of 21 clear pairs rightly, so it doesn't predict selectivities. Its 22 activation energies are 30 kJ/mol (51%) too low on average. No molecule tested an oxidation, fluoride's attack on Si, or any bond of Si or Ge but Si–O, and nothing tested HfO₂, ZrO₂, a low-k film or any III–V compound but AlN. The continuum alone hydrates a small ion too weakly, so with few waters the separate reactants lie too high, by tens of kJ/mol where there are none, and the levels above them are too low. The barrier can still be much higher, with so little water to carry a proton or hydrate the group that leaves. In our own tests, three new searches in place of the one, with an earlier and less thorough way of following them up, moved 102 barriers by 4 kJ/mol (6%) on average, 13 of them by over 10, and by at most 26. Converging and vibrating the structures again in a triple-zeta basis on every atom moved 21 smaller cases' barriers by 1.2 kJ/mol (1.4%) on average, and by at most 4. The forces leave out the grid's response. Adding it, on a finer grid, moved 34 structures' free energies by 0.3 kJ/mol on average (0.4% of a typical barrier), and by at most 3.", "separate_reactants": {"about": "The zero of every level is the cluster alone at 1 mol/L, and the etchant together with its waters at 1 mol/L, each in the continuum.", "cluster": {"centre": "Ge6", "centre's_charge": 1.8, "centre's_neighbours": [{"atoms": "Ge6–O5", "group": "O(Ge), which leaves", "length_ang": 1.78, "bond_order": 0.73, "charge": -0.94, "hydrogen_bonds_accepted": 0}, {"atoms": "Ge6–O7", "group": "OH", "length_ang": 1.769, "bond_order": 0.79, "charge": -0.87, "hydrogen_bonds_accepted": 0, "angle_from_the_leaving_atom": 110}, {"atoms": "Ge6–O8", "group": "OH", "length_ang": 1.774, "bond_order": 0.78, "charge": -0.88, "hydrogen_bonds_accepted": 0, "angle_from_the_leaving_atom": 110}, {"atoms": "Ge6–O9", "group": "OH", "length_ang": 1.768, "bond_order": 0.79, "charge": -0.87, "hydrogen_bonds_accepted": 0, "angle_from_the_leaving_atom": 111}], "highest_filled_eV": -11.494, "lowest_empty_eV": 0.254}, "etchant_with_its_waters": {"molecules": "HF₂⁻ + H₂O", "highest_filled_eV": -11.22, "imaginary_modes_counted_as_real_per_cm": ["16i"]}}, "mechanism": "associative: the centre takes a new group, and the bond breaks afterwards", "lowest_path_found": [{"point": "the reactants' complex", "molecules": "Ge₂H₆O₇ + HF₂⁻ + H₂O", "free_energy_at_25_C_kJ_per_mol": {"ωB97M-V": -3.8, "PBE0-D3(BJ)": -8.2, "r²SCAN-D4": -13.8, "LC-ωPBE-D3(BJ)": 1.9, "ωB97M-V in C-PCM": -6.5}, "energy_without_thermal_terms_by_ωB97M-V_kJ_per_mol": -73.3, "centre": "Ge6", "centre's_charge": 1.78, "centre's_neighbours": [{"atoms": "Ge6–O5", "group": "O(Ge), which leaves", "length_ang": 1.778, "bond_order": 0.73, "charge": -0.95, "hydrogen_bonds_accepted": 0}, {"atoms": "Ge6–O7", "group": "OH", "length_ang": 1.765, "bond_order": 0.8, "charge": -0.9, "hydrogen_bonds_accepted": 0, "angle_from_the_leaving_atom": 111}, {"atoms": "Ge6–O8", "group": "OH", "length_ang": 1.771, "bond_order": 0.79, "charge": -0.87, "hydrogen_bonds_accepted": 0, "angle_from_the_leaving_atom": 109}, {"atoms": "Ge6–O9", "group": "OH", "length_ang": 1.77, "bond_order": 0.79, "charge": -0.9, "hydrogen_bonds_accepted": 0, "angle_from_the_leaving_atom": 111}]}, {"point": "saddle 1", "what": "Between the two ends of its descents, Ge6–F10 forms.", "unstable_mode_per_cm": "110i", "that_mode_mostly_changes": ["Ge6–F10"], "free_energy_at_25_C_kJ_per_mol": {"ωB97M-V": 11.3, "PBE0-D3(BJ)": 15.1, "r²SCAN-D4": 3.4, "LC-ωPBE-D3(BJ)": 20.9, "ωB97M-V in C-PCM": 4.7}, "energy_without_thermal_terms_by_ωB97M-V_kJ_per_mol": -56.8, "centre": "Ge6", "centre's_charge": 1.76, "centre's_neighbours": [{"atoms": "Ge6–O5", "group": "O(Ge), which leaves", "length_ang": 1.778, "bond_order": 0.72, "charge": -0.94, "hydrogen_bonds_accepted": 0}, {"atoms": "Ge6–O7", "group": "OH", "length_ang": 1.777, "bond_order": 0.77, "charge": -0.87, "hydrogen_bonds_accepted": 0, "angle_from_the_leaving_atom": 117}, {"atoms": "Ge6–O8", "group": "OH", "length_ang": 1.809, "bond_order": 0.69, "charge": -0.85, "hydrogen_bonds_accepted": 1, "angle_from_the_leaving_atom": 105}, {"atoms": "Ge6–O9", "group": "OH", "length_ang": 1.778, "bond_order": 0.78, "charge": -0.87, "hydrogen_bonds_accepted": 0, "angle_from_the_leaving_atom": 111}, {"atoms": "Ge6–F10", "group": "F", "length_ang": 2.385, "bond_order": 0.16, "charge": -0.62, "hydrogen_bonds_accepted": 1, "angle_from_the_leaving_atom": 84}]}, {"point": "intermediate 1", "what": "an adduct", "molecules": "Ge₂H₆O₇F⁻ + HF + H₂O", "free_energy_at_25_C_kJ_per_mol": {"ωB97M-V": 0.9, "PBE0-D3(BJ)": 6.3, "r²SCAN-D4": -6.9, "LC-ωPBE-D3(BJ)": 11.4, "ωB97M-V in C-PCM": -10.4}, "energy_without_thermal_terms_by_ωB97M-V_kJ_per_mol": -72.7, "centre": "Ge6", "centre's_charge": 1.77, "centre's_neighbours": [{"atoms": "Ge6–O5", "group": "O(Ge), which leaves", "length_ang": 1.911, "bond_order": 0.52, "charge": -0.92, "hydrogen_bonds_accepted": 1}, {"atoms": "Ge6–O7", "group": "OH", "length_ang": 1.811, "bond_order": 0.69, "charge": -0.84, "hydrogen_bonds_accepted": 1, "angle_from_the_leaving_atom": 89}, {"atoms": "Ge6–O8", "group": "OH", "length_ang": 1.81, "bond_order": 0.69, "charge": -0.85, "hydrogen_bonds_accepted": 1, "angle_from_the_leaving_atom": 91}, {"atoms": "Ge6–O9", "group": "OH", "length_ang": 1.797, "bond_order": 0.73, "charge": -0.88, "hydrogen_bonds_accepted": 0, "angle_from_the_leaving_atom": 92}, {"atoms": "Ge6–F10", "group": "F", "length_ang": 1.865, "bond_order": 0.48, "charge": -0.65, "hydrogen_bonds_accepted": 0, "angle_from_the_leaving_atom": 179}], "imaginary_modes_counted_as_real_per_cm": ["9i"]}, {"point": "saddle 2", "what": "Between the two ends of its descents, H19 moves from F11 to O5.", "unstable_mode_per_cm": "99i", "that_mode_mostly_changes": ["O5–H19", "F11–H19"], "free_energy_at_25_C_kJ_per_mol": {"ωB97M-V": 3.4, "PBE0-D3(BJ)": 7.2, "r²SCAN-D4": -9.2, "LC-ωPBE-D3(BJ)": 13.0, "ωB97M-V in C-PCM": -2.5}, "energy_without_thermal_terms_by_ωB97M-V_kJ_per_mol": -66.2, "note": "By ωB97M-V, with the thermal terms, it lies under a neighbouring minimum, and so is no barrier from that side.", "centre": "Ge6", "centre's_charge": 1.77, "centre's_neighbours": [{"atoms": "Ge6–O5", "group": "OH(Ge), which leaves", "length_ang": 1.995, "bond_order": 0.43, "charge": -0.87, "hydrogen_bonds_accepted": 0}, {"atoms": "Ge6–O7", "group": "OH", "length_ang": 1.809, "bond_order": 0.69, "charge": -0.85, "hydrogen_bonds_accepted": 1, "angle_from_the_leaving_atom": 87}, {"atoms": "Ge6–O8", "group": "OH", "length_ang": 1.795, "bond_order": 0.73, "charge": -0.88, "hydrogen_bonds_accepted": 0, "angle_from_the_leaving_atom": 91}, {"atoms": "Ge6–O9", "group": "OH", "length_ang": 1.789, "bond_order": 0.75, "charge": -0.89, "hydrogen_bonds_accepted": 0, "angle_from_the_leaving_atom": 91}, {"atoms": "Ge6–F10", "group": "F", "length_ang": 1.839, "bond_order": 0.51, "charge": -0.64, "hydrogen_bonds_accepted": 0, "angle_from_the_leaving_atom": 179}], "other_changing_bonds": [{"atoms": "O5–H19", "length_ang": 1.197, "bond_order": 0.42}, {"atoms": "F11–H19", "length_ang": 1.15, "bond_order": 0.4}]}, {"point": "intermediate 2", "what": "an adduct", "molecules": "Ge₂H₇O₇F + F⁻ + H₂O", "free_energy_at_25_C_kJ_per_mol": {"ωB97M-V": 8.2, "PBE0-D3(BJ)": 11.1, "r²SCAN-D4": -4.3, "LC-ωPBE-D3(BJ)": 17.1, "ωB97M-V in C-PCM": 3.4}, "energy_without_thermal_terms_by_ωB97M-V_kJ_per_mol": -65.4, "centre": "Ge6", "centre's_charge": 1.78, "centre's_neighbours": [{"atoms": "Ge6–O5", "group": "OH(Ge), which leaves", "length_ang": 2.047, "bond_order": 0.38, "charge": -0.83, "hydrogen_bonds_accepted": 0}, {"atoms": "Ge6–O7", "group": "OH", "length_ang": 1.805, "bond_order": 0.7, "charge": -0.85, "hydrogen_bonds_accepted": 1, "angle_from_the_leaving_atom": 86}, {"atoms": "Ge6–O8", "group": "OH", "length_ang": 1.791, "bond_order": 0.74, "charge": -0.88, "hydrogen_bonds_accepted": 0, "angle_from_the_leaving_atom": 89}, {"atoms": "Ge6–O9", "group": "OH", "length_ang": 1.782, "bond_order": 0.77, "charge": -0.89, "hydrogen_bonds_accepted": 0, "angle_from_the_leaving_atom": 89}, {"atoms": "Ge6–F10", "group": "F", "length_ang": 1.827, "bond_order": 0.52, "charge": -0.64, "hydrogen_bonds_accepted": 0, "angle_from_the_leaving_atom": 179}]}, {"point": "saddle 3", "what": "Between the two ends of its descents, Ge6–O5 breaks.", "unstable_mode_per_cm": "69i", "that_mode_mostly_changes": ["O5–Ge6"], "free_energy_at_25_C_kJ_per_mol": {"ωB97M-V": 18.0, "PBE0-D3(BJ)": 19.3, "r²SCAN-D4": 7.5, "LC-ωPBE-D3(BJ)": 27.6, "ωB97M-V in C-PCM": 10.8}, "energy_without_thermal_terms_by_ωB97M-V_kJ_per_mol": -55.1, "centre": "Ge6", "centre's_charge": 1.82, "centre's_neighbours": [{"atoms": "Ge6–O5", "group": "OH(Ge), which leaves", "length_ang": 2.722, "bond_order": 0.09, "charge": -0.86, "hydrogen_bonds_accepted": 0}, {"atoms": "Ge6–O7", "group": "OH", "length_ang": 1.785, "bond_order": 0.73, "charge": -0.84, "hydrogen_bonds_accepted": 1, "angle_from_the_leaving_atom": 82}, {"atoms": "Ge6–O8", "group": "OH", "length_ang": 1.769, "bond_order": 0.78, "charge": -0.87, "hydrogen_bonds_accepted": 0, "angle_from_the_leaving_atom": 72}, {"atoms": "Ge6–O9", "group": "OH", "length_ang": 1.748, "bond_order": 0.85, "charge": -0.89, "hydrogen_bonds_accepted": 0, "angle_from_the_leaving_atom": 83}, {"atoms": "Ge6–F10", "group": "F", "length_ang": 1.772, "bond_order": 0.6, "charge": -0.59, "hydrogen_bonds_accepted": 0, "angle_from_the_leaving_atom": 171}], "other_imaginary_modes_counted_as_real_per_cm": ["22i"]}, {"point": "the products' complex", "molecules": "GeH₃O₃F₂⁻ + GeH₄O₄ + H₂O", "free_energy_at_25_C_kJ_per_mol": {"ωB97M-V": -27.1, "PBE0-D3(BJ)": -18.9, "r²SCAN-D4": -34.5, "LC-ωPBE-D3(BJ)": -14.5, "ωB97M-V in C-PCM": -28.8}, "energy_without_thermal_terms_by_ωB97M-V_kJ_per_mol": -105.1, "centre": "Ge6", "centre's_charge": 1.8, "centre's_neighbours": [{"atoms": "Ge6–O5", "group": "OH(Ge), which leaves", "length_ang": 6.063, "bond_order": 0, "charge": -0.88, "hydrogen_bonds_accepted": 0}, {"atoms": "Ge6–O7", "group": "OH", "length_ang": 1.792, "bond_order": 0.75, "charge": -0.88, "hydrogen_bonds_accepted": 0}, {"atoms": "Ge6–O8", "group": "OH", "length_ang": 1.806, "bond_order": 0.7, "charge": -0.84, "hydrogen_bonds_accepted": 1}, {"atoms": "Ge6–O9", "group": "OH", "length_ang": 1.805, "bond_order": 0.7, "charge": -0.84, "hydrogen_bonds_accepted": 1}, {"atoms": "Ge6–F10", "group": "F", "length_ang": 1.85, "bond_order": 0.49, "charge": -0.65, "hydrogen_bonds_accepted": 0}, {"atoms": "Ge6–F11", "group": "F", "length_ang": 1.87, "bond_order": 0.46, "charge": -0.61, "hydrogen_bonds_accepted": 1}]}], "barrier": {"at_25_C_kJ_per_mol": {"ωB97M-V": 21.8, "PBE0-D3(BJ)": 27.5, "r²SCAN-D4": 21.3, "LC-ωPBE-D3(BJ)": 27.6, "ωB97M-V in C-PCM": 21.2}, "range_over_the_methods_kJ_per_mol": 6.4, "that_range_as_percent_of_ωB97M-V's_barrier": 29, "by_ωB97M-V_it_runs": "from the reactants' complex to saddle 3", "its_parts_by_ωB97M-V_kJ_per_mol": {"energy_in_a_vacuum": -0.1, "the_continuum": 18.3, "zero_point_energy": 2.7, "thermal_enthalpy": -1.4, "minus_T_times_entropy": 2.2}, "the_same_rise_by_the_structures'_B3LYP-D4_kJ_per_mol": 31.2}, "rates": [{"celsius": 25, "barrier_by_ωB97M-V_kJ_per_mol": 21.8, "log10_of_the_rate_per_second_with_1_mol_per_L_of_etchant": {"ωB97M-V": 9.0, "PBE0-D3(BJ)": 8.0, "r²SCAN-D4": 9.1, "LC-ωPBE-D3(BJ)": 7.9, "ωB97M-V in C-PCM": 9.1}, "log10_of_the_dilute_rate_constant_from_the_separate_reactants_by_ωB97M-V_L_per_mol_s": 9.6}, {"celsius": 80, "barrier_by_ωB97M-V_kJ_per_mol": 29.3, "log10_of_the_rate_per_second_with_1_mol_per_L_of_etchant": {"ωB97M-V": 8.5, "PBE0-D3(BJ)": 8.3, "r²SCAN-D4": 9.7, "LC-ωPBE-D3(BJ)": 7.1, "ωB97M-V in C-PCM": 9.6}}], "net_reaction": {"about": "That bond's reaction with the neutral reagent, between separate molecules in the continuum with no explicit water, each at 1 mol/L but for water, which is pure. Against eight measured equilibria, ωB97M-V's net reactions are 28 kJ/mol (109%) too favourable for the four in which HF replaces a borate's OH, and 6 (47%) off on average for the rest. Against the NBS tables (Wagman et al., J. Phys. Chem. Ref. Data 11, Suppl. 2, 1982), ωB97M-V in SMD hydrates a lone HF 14 kJ/mol (43%) too weakly, and a water 4 kJ/mol (16%) too strongly, which by itself makes the side with HF too high.", "smiles": "F + [OH][Ge]([OH])([OH])[O][Ge]([OH])([OH])[OH] >> [OH][Ge]([OH])([OH])[F] + [OH][Ge]([OH])([OH])[OH]", "free_energy_at_25_C_kJ_per_mol": {"ωB97M-V": -29.3, "PBE0-D3(BJ)": -27.7, "r²SCAN-D4": -31.4, "LC-ωPBE-D3(BJ)": -28.6, "CCSD(T)": -25.0, "ωB97M-V in C-PCM": -22.6}, "energy_without_thermal_terms_by_ωB97M-V_kJ_per_mol": -16.0}, "other_saddles_or_held_points": {"about": "These are the structures' own B3LYP-D4 energies, with no thermal terms, above the reactants' complex. None is on the paths above.", "list": [{"between": ["an adduct", "an adduct"], "is_a_saddle": true, "energy_kJ_per_mol": 47.1, "changing_bonds_ang": ["F–H 1.16", "O–H 1.19"]}, {"between": ["intermediate 1", "an adduct"], "is_a_saddle": true, "energy_kJ_per_mol": 47.6, "changing_bonds_ang": ["Ge–O 2.72", "O–H 1.08", "F–H 1.31"]}, {"between": ["the products' complex", "an adduct"], "is_a_saddle": true, "energy_kJ_per_mol": 57.8, "changing_bonds_ang": ["O–Ge 2.75", "O–H 1.30", "F–H 1.07"]}, {"between": ["an adduct", "an adduct"], "is_a_saddle": true, "energy_kJ_per_mol": 57.8, "changing_bonds_ang": ["O–Ge 2.01", "O–H 1.17", "F–H 1.18"]}]}, "starts_in_the_search": 10675, "series": ["Ge–OGe(OH)₃, with OH or F on the centre, in which what changes is the number of F groups on the centre", "Ge(OH)₃ bound to a bridge or a halogen, in which what changes is the group that leaves", "M(OH)₃–OM(OH)₃, in which what changes is the element M", "Ge(OH)₃–OGe(OH)₃ with each etchant"], "structures_ang": {"the separate cluster": ["O -1.713 0.677 0.645", "Ge -0.489 -0.357 1.429", "O 0.066 0.239 2.997", "O -1.063 -1.975 1.843", "O 0.837 -0.387 0.258", "Ge 0.955 0.186 -1.424", "O 2.352 1.255 -1.607", "O -0.570 0.955 -1.904", "O 1.410 -1.136 -2.508", "H -2.595 0.633 1.051", "H 0.411 1.146 2.950", "H -1.401 -2.460 1.071", "H 2.268 2.072 -1.087", "H -1.192 0.974 -1.143", "H 0.725 -1.821 -2.571"], "the reactants' complex": ["O -0.653 -1.369 -1.831", "Ge -0.609 -1.871 -0.134", "O -1.528 -3.377 0.017", "O 0.993 -2.320 0.458", "O -1.365 -0.641 0.905", "Ge -0.955 1.020 1.388", "O 0.603 1.085 2.217", "O -2.090 1.544 2.643", "O -1.107 2.124 0.013", "F 2.496 -0.185 0.887", "F 2.853 0.911 -1.110", "O 0.364 1.146 -2.060", "H -0.286 -0.456 -1.963", "H -2.406 -3.319 -0.395", "H 1.575 -1.532 0.619", "H 1.324 0.617 1.721", "H -2.984 1.703 2.301", "H -0.582 1.816 -0.770", "H 2.705 0.406 -0.188", "H 1.313 1.112 -1.792", "H 0.341 1.584 -2.925"], "saddle 1": ["O 0.525 2.008 2.564", "Ge 0.304 0.437 1.755", "O -1.359 -0.151 1.857", "O 1.361 -0.643 2.663", "O 0.856 0.604 0.076", "Ge 0.237 -0.027 -1.466", "O -0.776 -1.486 -1.405", "O -1.100 1.102 -1.922", "O 1.388 0.264 -2.789", "F 1.855 -1.747 -1.125", "F 2.594 -2.314 0.975", "O -2.954 1.138 0.097", "H -0.128 2.665 2.273", "H -1.971 0.319 1.225", "H 1.822 -1.287 2.073", "H -0.202 -2.249 -1.223", "H -0.781 2.004 -2.082", "H 2.144 -0.337 -2.677", "H 2.253 -2.046 -0.007", "H -2.356 1.153 -0.691", "H -3.712 0.595 -0.171"], "intermediate 1": ["O 2.740 -1.662 1.102", "Ge 1.181 -1.362 0.300", "O 1.557 -1.782 -1.374", "O -0.091 -2.392 0.989", "O 0.716 0.345 0.456", "Ge -0.991 1.172 0.685", "O -1.170 1.257 -1.115", "O -1.603 -0.263 1.604", "O -0.265 2.549 1.583", "F -2.658 1.990 0.871", "F 2.407 1.844 -0.526", "O -0.437 -0.710 -2.850", "H 2.679 -1.574 2.067", "H 0.842 -1.439 -1.978", "H -0.813 -1.792 1.301", "H -2.016 1.676 -1.343", "H -2.551 -0.171 1.788", "H 0.683 2.398 1.721", "H 1.718 1.243 -0.130", "H -1.185 -1.320 -2.930", "H -0.743 -0.007 -2.222"], "saddle 2": ["O 2.014 -1.905 0.302", "Ge 0.318 -1.608 -0.063", "O -0.133 -2.617 -1.455", "O -0.771 -2.081 1.249", "O 0.037 0.126 -0.418", "Ge -1.699 1.105 -0.508", "O -2.189 0.211 0.986", "O -2.044 0.399 -2.122", "O -0.848 2.672 -0.363", "F -3.316 1.980 -0.556", "F 1.784 1.673 -0.212", "O 3.158 0.196 1.563", "H 2.433 -1.173 0.833", "H 0.486 -2.523 -2.197", "H -1.435 -1.353 1.344", "H -3.119 0.392 1.199", "H -1.301 -0.147 -2.424", "H 0.120 2.568 -0.284", "H 0.975 0.863 -0.325", "H 2.815 0.355 2.456", "H 2.716 0.867 0.994"], "intermediate 2": ["O -0.595 -1.990 1.419", "Ge 0.449 -1.639 0.033", "O 2.165 -1.808 0.355", "O 0.154 -2.773 -1.298", "O 0.063 0.046 -0.477", "Ge -1.718 1.055 -0.485", "O -2.036 0.278 1.113", "O -2.176 0.180 -1.979", "O -0.825 2.596 -0.547", "F -3.326 1.925 -0.473", "F 1.750 1.732 -0.532", "O 3.237 0.491 1.238", "H -1.240 -1.243 1.495", "H 2.570 -0.986 0.754", "H -0.792 -2.962 -1.418", "H -2.946 0.451 1.402", "H -1.444 -0.378 -2.288", "H 0.151 2.471 -0.541", "H 0.891 0.739 -0.519", "H 2.949 0.746 2.128", "H 2.720 1.070 0.620"], "saddle 3": ["O 1.902 -1.934 0.647", "Ge 0.387 -1.844 -0.259", "O 0.399 -3.148 -1.467", "O -1.060 -2.210 0.694", "O 0.131 -0.243 -0.989", "Ge -1.823 1.484 -0.208", "O -1.952 0.346 1.162", "O -2.258 0.825 -1.791", "O -0.489 2.605 -0.069", "F -3.211 2.555 0.050", "F 1.790 1.628 -0.631", "O 2.704 0.487 1.506", "H 2.185 -1.050 1.018", "H 1.249 -3.209 -1.934", "H -1.484 -1.357 0.953", "H -2.823 0.400 1.593", "H -1.538 0.218 -2.049", "H 0.425 2.236 -0.291", "H 0.906 0.398 -0.909", "H 2.185 0.810 2.258", "H 2.374 1.004 0.717"], "the products' complex": ["O 0.470 -0.923 2.205", "Ge -0.035 -2.134 1.011", "O 1.225 -2.490 -0.183", "O -1.589 -1.720 0.265", "O -0.235 -3.617 1.969", "Ge -0.517 2.063 -0.131", "O -0.935 3.711 0.437", "O -1.814 0.868 -0.514", "O 1.205 1.535 -0.251", "F -0.438 2.608 -1.898", "F -0.599 1.488 1.646", "O 1.465 -0.528 -2.034", "H 0.059 -0.043 2.038", "H 1.318 -1.782 -0.877", "H -1.645 -0.771 -0.022", "H 2.343 -0.505 -2.444", "H -2.026 0.903 -1.461", "H 1.516 1.171 0.594", "H -0.223 -4.417 1.419", "H 1.430 0.267 -1.448", "H -0.975 4.316 -0.321"]}, "run_times": ["search by a learned potential (OrbMol-v2) plus a model of solvation, 2 runs (15 to 21 atoms): 130 to 1,427 s each on 16 vCPUs (AMD EPYC).", "convergence of saddles, with the descents to their ends, by B3LYP-D4 in C-PCM water, in PySCF, 8 runs (21 atoms): 254 to 1,559 s each on 8 vCPUs (AMD EPYC, Intel Xeon).", "relaxation of the lowest candidates by B3LYP-D4 in C-PCM water, in PySCF, 5 runs (15 to 21 atoms): 324 to 765 s each on 8 vCPUs (AMD EPYC, Intel Xeon).", "vibrations by B3LYP-D4 in C-PCM water, in PySCF, 8 runs (15 to 21 atoms): 256 to 944 s each on 16 vCPUs (AMD EPYC, Intel Xeon).", "def2-TZVPD single points in PySCF, in four functionals in SMD water, and in ωB97M-V also in C-PCM and a vacuum, 16 runs (2 to 21 atoms): 11 to 1,151 s each on 4 vCPUs (AMD EPYC, Intel Xeon).", "search by a learned potential (OrbMol-v2) plus a model of solvation, 4 runs (2 to 9 atoms): 11 to 308 s each on 4 vCPUs (AMD EPYC, Intel Xeon).", "relaxation of the lowest candidates by B3LYP-D4 in C-PCM water, in PySCF, 4 runs (2 to 9 atoms): 12 to 87 s each on 4 vCPUs (AMD EPYC, Intel Xeon).", "vibrations by B3LYP-D4 in C-PCM water, in PySCF, 4 runs (2 to 9 atoms): 7 to 126 s each on 4 vCPUs (AMD EPYC)."]}